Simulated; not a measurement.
{"formula": "LaBi2O4Se", "space_group": "P4/mmm", "property": "band gap", "method": {"name": "HSE06, without phonons or spin–orbit coupling", "program": "our DFT code", "known_error": "In our tests HSE06 and r²SCAN disagreed on which magnets are half-metals, as on Co₂MnSi and Co₂FeSi, and we have no test of one spin's gap against measurement."}, "notes": ["HSE06 exaggerates a metal's splitting of the spins, and can make a half-metal of one that really has no such gap, or no moments.", "The calculation keeps the crystal's symmetry, so it could miss a gap that needs orbitals or charges to order, or atoms to pair.", "The remaining notes are on the crystal's structure and ground state.", "Without a U, r²SCAN can turn an insulating oxide or halide with moments into a metal.", "r²SCAN can give a metal moments that are too large, or that the real one lacks, and can choose the wrong order."], "caution": "The crystal's structure or ground state is in some doubt; see the notes after the results.", "structure": {"cell": {"a": 3.936, "c": 9.496}, "sites": [["La", "1a", 0, 0, 0], ["Bi", "2h", 0.5, 0.5, 0.2751], ["O", "4i", 0, 0.5, 0.1607], ["Se", "1b", 0, 0, 0.5]], "relaxed_in": "r²SCAN", "starting_structure": "a calculated one from the Alexandria database"}, "values": {"band_gap_eV": 0.0, "gap_of_one_spin_eV": 2.04, "sizes_of_the_largest_moments_within_atomic_spheres_μB": {"Se": 0.79}}, "ground_state": {"method": "r²SCAN", "program": "our DFT code", "energy_above_hull_meV_per_atom": 80, "band_gap_eV": 0.0, "band_gap_with_spin_orbit_eV": 0.0, "magnetic_order": "ferromagnetic", "kind_of_order_is_decided_in_this_method": false}, "repeats": [{"of": "relaxation and ground state", "report": ["VASP relaxed LaBi₂O₄Se again in r²SCAN, from our DFT code's structure but with its own starting spins, with VASP's own PAW files and energies of the elements. Our DFT code's values are in brackets.", "It has space group P4/mmm, with a = 3.938 Å (3.936 Å), c = 9.504 Å (9.496 Å), and no atom shifted by more than 0.004 Å within the cell.", "Formation energy: −1.849 eV per atom (−1.846).", "Volume: 18.42 Å³ per atom (18.39).", "Gap in HSE06: 0.00 eV (0.00).", "Gap in r²SCAN: 0.00 eV (0.00).", "Net moment: 1.00 μB per formula unit (1.00).", "Largest site moment: 0.75 μB (0.74).", "Magnetism: undecided, since the lowest states are too close to rank with confidence. One has opposed spins and no net moment, and the results here are for another, which is ferromagnetic, with a net moment of 1.00 μB per formula unit (μ₀M = 0.079 T). The moments within atomic spheres, whose radii are about 0.4 of each atom's shortest bond and so grow with it, are O 0.04, Se 0.75 μB.", "This is the lowest state found from eight collinear starts. On the structure relaxed from parallel spins, rougher runs with fewer k-points give the states these energies in meV per Se, by the share of Se–Se pairs that are opposed: parallel, 0; none at 3.94 Å and all at 9.50 Å, +1.5; 1/4 at 3.94 Å and none at 9.50 Å, +9.6; all at 3.94 Å and all at 9.50 Å (0.5 μB on Se), +33. With each relaxed and with the full k-points, the best other state lies 1.0 meV per Se higher. The list leaves out further states, from +37 up."], "run_times": {"this_calculation": ["The learned potential PET-OMat, finite-difference Hessian to precondition DFT's relaxation, 5 runs: from 10 s (32 atoms) to 14 s (8 atoms) on 4 vCPUs (AMD EPYC), summing to 60 s.", "Our DFT code, HSE06 single point with band energies (8 atoms, 16 k-points, bands at 4 k-points, spin-polarised): 35 s on 16 vCPUs (AMD EPYC)."]}}, {"of": "a hybrid functional", "report": ["VASP repeated HSE06 on the ground state's structure, at the same band edges, and found no gap. It is a half-metal in HSE06: the majority spin has a gap of 2.04 eV, with the Fermi level about 0.5 eV above the gap's lower edge. Those edges are corrected for its coarser k-mesh, from a run of our DFT code on that mesh.", "Moments in HSE06: Se 0.78 (0.74 before) μB, with a net moment of 1.00 μB per formula unit. This run's coarser k-mesh can itself move a metal's moments by about 0.05 μB."], "run_times": {"this_calculation": ["Our DFT code, HSE06 single point with band energies (8 atoms, 16 k-points, bands at 4 k-points, spin-polarised): 35 s on 16 vCPUs (AMD EPYC)."]}}], "notes_on_the_results": {"notes": ["It is a half-metal in HSE06: the majority spin has a gap of 2.04 eV, with the Fermi level about 0.5 eV above the gap's lower edge.", "In r²SCAN it is a half-metal too.", "The remaining notes are on the crystal's structure and ground state.", "The magnetic order is undecided, since the lowest states are too close to rank with confidence."]}, "run_times": {"this_property": ["Our DFT code, HSE06 single point with band energies (8 atoms, 147 k-points, bands at 11 k-points, spin-polarised): 49 s on 16 vCPUs (AMD EPYC)."]}}